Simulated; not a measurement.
{"formula": "Hf2ZrS", "space_group": "Cmcm", "property": "optical response and colour of a metal", "method": {"name": "r²SCAN", "program": "dft", "known_error": "In our tests on 21 metals, its reflectance near 633 nm missed the measured one by 4 percentage points in the median, but by 19 to 28 in copper, TiN and AuAl₂, and in an earlier test by 38 in VN."}, "notes": ["The spectrum is that of independent particles, without local fields or spin–orbit coupling. The free electrons' damping isn't calculated, but taken as 0.1 eV. The transitions between bands are smeared by 0.1 eV, and their lifetimes, which would smooth peaks and dips, are left out.", "A reflectance is a flat surface's at normal incidence, and the colour is that of its mirror reflection in daylight. They and ε are means over polarisations. The film is free-standing and has that mean ε, and the sunlight is AM1.5G. The sphere is far smaller than the wavelength, and a value for a range is a mean over photon energy.", "The lowest plasmon is taken as the first energy at which ε₁ rises through zero with an ε₂ under 2, or under 5 if that zero is sharp. The strongest peak of energy loss can lie far higher. Over 8 eV ε₁ often grazes zero, so the plasmon can be many eV wide, and another zero could have counted. Its energy hasn't been tested against measurement."], "values": {"unscreened_plasma_energy_of_free_electrons_eV": 2.97, "least_unscreened_plasma_energy_over_polarisations_eV": 2.56, "polarisation_of_plasmon_and_onset": "along a", "lowest_plasmon_eV": 19.24, "interband_onset_eV": null, "reflectance_percent": {"450 nm": 48, "550 nm": 55, "633 nm": 57, "650 nm": 58}, "permittivity_at_633_nm": {"ε1": -1.0, "ε2": 23}, "interband_ε2": {"0.5 eV": 59, "0.75 eV": 46, "1 eV": 37, "1.25 eV": 33, "1.5 eV": 30, "2 eV": 22, "3 eV": 16, "5 eV": 8.7}, "plasmonic_quality_−ε1/ε2_at_633_nm": 0.04, "colour_CIELAB": {"L*": 79, "a*": 0, "b*": 6, "C*": 6}, "sunlight_absorbed_by_an_opaque_piece_percent": 42, "daylight_through_a_10_nm_film_percent": 21, "width_of_hyperbolic_range_eV": 0.0, "absorption_of_a_small_sphere_in_water_um2_per_um3": {"400 to 700 nm": 14, "700 to 1350 nm": 4.3}, "mean_interband_ε2_from_800_to_2500_nm": 40}, "structure": {"cell": {"a": 3.586, "b": 10.111, "c": 8.385}, "sites": [["Hf", "8f", 0, 0.1381, 0.0457], ["Zr", "4c", 0, 0.4402, 0.25], ["S", "4c", 0, 0.7272, 0.25]], "relaxed_in": "r²SCAN", "starting_structure": "a calculated one from the Alexandria database"}, "ground_state": {"method": "r²SCAN", "program": "dft", "energy_above_hull_meV_per_atom": 94, "magnetic_order": "none"}, "notes_on_the_results": {"notes": ["The free electrons' plasma energy is 2.97 eV (3.3 along a, 3.0 along b and 2.6 along c). The plasmon is given for light polarised along a, where the crystal conducts best. That polarisation's ε₁ first rises through zero at 1.10 eV, but with an ε₂ of 32 that is too damped to count as a plasmon. The lowest zero that is sharp, or has little loss, is the plasmon at 19.24 eV.", "For light polarised along a, the ε₂ of the transitions between bands is already over 1 at 0.3 eV, the lowest energy that is looked at, so no onset is given. A clear window, in which it stays under 1 just above the plasmon, is looked for only where the plasmon lies under 5 eV.", "At 633 nm, by axis, ε is −5.2 + 19i along a, 1.1 + 31i along b and 1.0 + 20i along c. Depending on the polarisation, it reflects 59% along a, 60% along b and 53% along c, a contrast of 7 points.", "The absorption of a small sphere of it in water has no strong, clear peak between 0.5 and 5 eV, but rises to 58 μm² per μm³ by 5 eV. The sphere's plasmon needs ε₁ near −3.5 and a small ε₂.", "From 1.66 eV to 3.88 eV, ε₁ is negative for one polarisation and positive for another, and that is the widest of several such stretches. But to count as hyperbolic it has to be larger in size than ε₂ in both, and no such range is 0.05 eV wide. Within that stretch it comes nearest at 2.98 eV, where ε is 1.4 + 14i along a, −3.2 + 19i along b and 2.6 + 16i along c."]}, "run_times": {"this_property": ["r²SCAN single point with independent-particle optics (8 atoms, 432 k-points, 216-point k-mesh for the optics, 146 bands, k·p interpolation between the k-points): 2.8 min on 4 vCPUs (Intel Xeon)."]}}